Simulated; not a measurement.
{"series": "Ions by the loss of C2H4 from MCp(C2H4), in the gas", "what_changes": "the central atom, M", "about": "These values are gathered from the members' own records, and the series may have further members that aren't given here. A pair of members is compared in the methods that have both. The methods disagree on it if two put it in opposite orders, each by more than any stated margin, and it's otherwise too close to tell if one is within that margin. Signs are counted likewise. A percentage is null where the mean size is within the margin. Agreement between methods doesn't show that they're right.", "quantities": [{"quantity": "the threshold at 0 K of dissociative ionisation, in eV", "methods_and_checks": ["A threshold is the least energy that an electron has to bring for the parts at rest, with no barrier or resonance calculated, and a negative one means that the step gives out energy. Single points in PySCF, in a triple-zeta basis with diffuse functions (quadruple zeta for CCSD(T)), on ωB97X-D3(BJ) structures, with a shared spin–orbit shift and, unless the value is vertical, zero-point energy. A member may never have been made. Each ion has the lowest form that any start reached. Other isomers weren't searched for, and may lie lower. The check that follows covers only the members that are marked as within it. On 16 measured thresholds of dissociative ionisation (of halomethanes, three hydrides and three carbonyls), ωB97M-V is off by a mean of 0.25 eV (2.1%), which passes the limit of 3% that was set beforehand, as do its trends."], "members": [{"member": "e⁻ + CoCp(C2H4) → CoCp⁺ + C2H4 + 2 e⁻", "note": "In the reference determinant of CCSD(T), CoCp(C2H4) is a mixture of spins (⟨S²⟩ is 2.24, against 2.00 for a pure triplet), which makes CCSD(T) and B2GP-PLYP-D3(BJ) less sure. ", "ωB97M-V": 8.43, "PBE0-D3(BJ)": 8.53, "r²SCAN-D4": 8.94, "B2GP-PLYP-D3(BJ)": 8.39, "CCSD(T)": 8.69}, {"member": "e⁻ + RhCp(C2H4) → RhCp⁺ + C2H4 + 2 e⁻", "ωB97M-V": 8.22, "PBE0-D3(BJ)": 8.39, "r²SCAN-D4": 8.55, "B2GP-PLYP-D3(BJ)": 8.55, "CCSD(T)": 8.46}, {"member": "e⁻ + IrCp(C2H4) → IrCp⁺ + C2H4 + 2 e⁻", "ωB97M-V": 9.23, "PBE0-D3(BJ)": 9.46, "r²SCAN-D4": 9.59, "B2GP-PLYP-D3(BJ)": 9.48, "CCSD(T)": 9.39}, {"member": "e⁻ + CuCp(C2H4) → CuCp⁺ + C2H4 + 2 e⁻", "note": "ωB97M-V is 0.41 eV from CCSD(T) for this value, so the main value is unsure.", "ωB97M-V": 9.14, "PBE0-D3(BJ)": 9.26, "r²SCAN-D4": 9.58, "B2GP-PLYP-D3(BJ)": 9.49, "CCSD(T)": 9.54}], "agreement": {"margin": 0.05, "all methods": {"on_each_member's_sign": {"agree": 4, "disagree": 0}, "on_each_pair's_order": {"agree": 4, "disagree": 2}}, "PBE0-D3(BJ) against ωB97M-V": {"on_each_member's_sign": {"agree": 4, "disagree": 0}, "on_each_pair's_order": {"agree": 6, "disagree": 0}, "mean_difference": 0.155, "mean_absolute_difference_as_percent_of_the_mean_size": 1.8, "mean_absolute_difference_in_changes_between_members_as_percent_of_their_mean_size": 11.8}, "r²SCAN-D4 against ωB97M-V": {"on_each_member's_sign": {"agree": 4, "disagree": 0}, "on_each_pair's_order": {"agree": 5, "disagree": 0, "too_close_to_tell": 1}, "mean_difference": 0.41, "mean_absolute_difference_as_percent_of_the_mean_size": 4.7, "mean_absolute_difference_in_changes_between_members_as_percent_of_their_mean_size": 16.6}, "B2GP-PLYP-D3(BJ) against ωB97M-V": {"on_each_member's_sign": {"agree": 4, "disagree": 0}, "on_each_pair's_order": {"agree": 4, "disagree": 1, "too_close_to_tell": 1}, "mean_difference": 0.223, "mean_absolute_difference_as_percent_of_the_mean_size": 2.8, "mean_absolute_difference_in_changes_between_members_as_percent_of_their_mean_size": 33.4}, "CCSD(T) against ωB97M-V": {"on_each_member's_sign": {"agree": 4, "disagree": 0}, "on_each_pair's_order": {"agree": 5, "disagree": 1}, "mean_difference": 0.265, "mean_absolute_difference_as_percent_of_the_mean_size": 3.0, "mean_absolute_difference_in_changes_between_members_as_percent_of_their_mean_size": 19.8}}}, {"quantity": "the threshold at 0 K of dissociative attachment, with the electron on what remains, in eV", "methods_and_checks": ["A threshold is the least energy that an electron has to bring for the parts at rest, with no barrier or resonance calculated, and a negative one means that the step gives out energy. Single points in PySCF, in a triple-zeta basis with diffuse functions (quadruple zeta for CCSD(T)), on ωB97X-D3(BJ) structures, with a shared spin–orbit shift and, unless the value is vertical, zero-point energy. A member may never have been made. Each ion has the lowest form that any start reached. Other isomers weren't searched for, and may lie lower. Thresholds of attachment aren't checked against measurements."], "members": [{"member": "e⁻ + CoCp(C2H4) → CoCp⁻ + C2H4", "note": "In the reference determinant of CCSD(T), CoCp(C2H4) is a mixture of spins (⟨S²⟩ is 2.24, against 2.00 for a pure triplet), which makes CCSD(T) and B2GP-PLYP-D3(BJ) less sure. Its own record has more doubts.", "ωB97M-V": 1.04, "PBE0-D3(BJ)": 1.09, "r²SCAN-D4": 1.22, "B2GP-PLYP-D3(BJ)": 0.56, "CCSD(T)": 1.04}, {"member": "e⁻ + RhCp(C2H4) → RhCp⁻ + C2H4", "ωB97M-V": 1.15, "PBE0-D3(BJ)": 1.22, "r²SCAN-D4": 1.28, "B2GP-PLYP-D3(BJ)": 1.51, "CCSD(T)": 1.25}, {"member": "e⁻ + IrCp(C2H4) → IrCp⁻ + C2H4", "ωB97M-V": 1.76, "PBE0-D3(BJ)": 1.92, "r²SCAN-D4": 1.79, "B2GP-PLYP-D3(BJ)": 1.99, "CCSD(T)": 1.71}, {"member": "e⁻ + CuCp(C2H4) → CuCp⁻ + C2H4", "note": "CuCp⁻ keeps 1 imaginary mode, of up to 67i cm⁻¹, which pushing the atoms that way didn't remove.", "ωB97M-V": 0.9, "PBE0-D3(BJ)": 0.96, "r²SCAN-D4": 1.17, "B2GP-PLYP-D3(BJ)": 1.1, "CCSD(T)": 1.15}], "agreement": {"margin": 0.05, "all methods": {"on_each_member's_sign": {"agree": 4, "disagree": 0}, "on_each_pair's_order": {"agree": 5, "disagree": 1}}, "PBE0-D3(BJ) against ωB97M-V": {"on_each_member's_sign": {"agree": 4, "disagree": 0}, "on_each_pair's_order": {"agree": 6, "disagree": 0}, "mean_difference": 0.085, "mean_absolute_difference_as_percent_of_the_mean_size": 7.0, "mean_absolute_difference_in_changes_between_members_as_percent_of_their_mean_size": 12.6}, "r²SCAN-D4 against ωB97M-V": {"on_each_member's_sign": {"agree": 4, "disagree": 0}, "on_each_pair's_order": {"agree": 5, "disagree": 0, "too_close_to_tell": 1}, "mean_difference": 0.152, "mean_absolute_difference_as_percent_of_the_mean_size": 12.6, "mean_absolute_difference_in_changes_between_members_as_percent_of_their_mean_size": 28.6}, "B2GP-PLYP-D3(BJ) against ωB97M-V": {"on_each_member's_sign": {"agree": 4, "disagree": 0}, "on_each_pair's_order": {"agree": 5, "disagree": 1}, "mean_difference": 0.0775, "mean_absolute_difference_as_percent_of_the_mean_size": 26.2, "mean_absolute_difference_in_changes_between_members_as_percent_of_their_mean_size": 94.8}, "CCSD(T) against ωB97M-V": {"on_each_member's_sign": {"agree": 4, "disagree": 0}, "on_each_pair's_order": {"agree": 5, "disagree": 1}, "mean_difference": 0.075, "mean_absolute_difference_as_percent_of_the_mean_size": 8.2, "mean_absolute_difference_in_changes_between_members_as_percent_of_their_mean_size": 37.2}}}]}